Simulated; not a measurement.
{"formula": "Sc2MgInN", "space_group": "P4/mmm", "property": "plasma frequency and Fermi velocity", "method": {"name": "r²SCAN", "program": "The DFT code and BoltzTraP2 26.3.1", "known_error": "In our tests on 28 metals, its plasma frequencies missed the measured ones by 13% in the median and were mostly too high, most of all in the magnets Fe and FeSn, at 1.7 and 2.6 times the measured."}, "notes": ["BoltzTraP2 interpolated the bands from 3720 irreducible k-points. The sums over the Fermi surface are at 300 K, without spin–orbit coupling. The plasma frequency is Drude's, unscreened. All electrons are taken to have one mean free path λ, which isn't calculated. Correlations that make electrons heavier are left out."], "values": {"plasma_frequency_eV": 1.31, "rms_fermi_velocity_1e5_m_per_s": 3.66, "resistivity_times_mean_free_path_1e-16_ohm_m2": 132, "lowest_plasma_frequency_eV": 1.29, "highest_plasma_frequency_eV": 1.36, "resistivity_times_mean_free_path_along_best_axis_1e-16_ohm_m2": 129, "resistivity_times_mean_free_path_along_worst_axis_1e-16_ohm_m2": 138}, "structure": {"cell": {"a": 4.453, "c": 4.343}, "sites": [["Sc", "2e", 0, 0.5, 0.5], ["Mg", "1a", 0, 0, 0], ["In", "1c", 0.5, 0.5, 0], ["N", "1b", 0, 0, 0.5]], "relaxed_in": "r²SCAN", "starting_structure": "a calculated one from the Alexandria database"}, "ground_state": {"method": "r²SCAN", "program": "dft", "energy_above_hull_meV_per_atom": 65, "magnetic_order": "none"}, "notes_on_the_results": {"notes": ["The plasma frequency is 1.29 eV in the ab plane and 1.36 along c, with a root mean square of 1.31. On their own k-mesh, these sums have 0.085 states per eV and atom at the Fermi level.", "The resistivity times λ is 129 × 10⁻¹⁶ Ω m² in the ab plane and 138 along c, with a harmonic mean of 132."]}, "run_times": {"this_property": ["r²SCAN single point with band energies, 6 runs (5 atoms, 500 k-points): from 9 s (bands at 100 k-points) to 23 s (bands at 231 k-points) on 4 vCPUs, summing to 72 s.", "r²SCAN single point with band energies, 3 runs (5 atoms, 500 k-points): from 5 s (bands at 540 k-points) to 21 s (bands at 3,720 k-points) on 16 vCPUs, summing to 34 s.", "BoltzTraP2, band interpolation and Boltzmann transport, 4 runs (5 atoms, 3 bands): from 5 s (100 irreducible k-points) to 20 s (1,432 irreducible k-points) on 4 vCPUs (AMD EPYC), summing to 38 s.", "BoltzTraP2, band interpolation and Boltzmann transport (5 atoms, 3 bands, 3,720 irreducible k-points): 72 s on 32 vCPUs (AMD EPYC).", "Together these used 55 vCPU-minutes."]}}